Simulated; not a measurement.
{"formula": "Ca7Mg", "space_group": "Fm-3m", "property": "electric field gradients and quadrupole couplings", "method": {"name": "r²SCAN", "program": "dft", "known_error": "In our tests on 74 crystals, 83 quadrupole couplings of various elements lay typically 10% from the measured ones, and within 25% four times in five, though small ones can be far off."}, "notes": ["The gradients are for atoms at rest. Vzz is the tensor's principal value of largest size. A coupling is the size of eQVzz/h, for the isotope's tabulated quadrupole moment Q (Stone, IAEA, INDC(NDS)-0833, 2021). A site's number counts its element's sites in the structure's order."], "caution": "The crystal's structure or ground state is in some doubt; see the notes after the results.", "structure": {"cell": {"a": 10.879}, "sites": [["Ca", "4a", 0, 0, 0], ["Ca", "24d", 0, 0.25, 0.25], ["Mg", "4b", 0.5, 0.5, 0.5]], "relaxed_in": "r²SCAN", "starting_structure": "a calculated one from the Alexandria database"}, "values": {"sites": {"Ca1": {"Vzz_1e21_V_per_m2": 0.0}, "Ca2": {"Vzz_1e21_V_per_m2": 0.25, "asymmetry": 0.76, "Vzz_axis": "along ⟨110⟩ (towards a neighbouring Mg)", "isotope": "43Ca", "quadrupole_coupling_size_MHz": 0.251, "highest_NQR_line_MHz": 0.05}, "Mg": {"Vzz_1e21_V_per_m2": 0.0}}}, "ground_state": {"method": "r²SCAN", "program": "dft", "energy_above_hull_meV_per_atom": 47, "magnetic_order": "none"}, "notes_on_the_results": {"notes": ["The remaining notes are on the crystal's structure and ground state.", "Another structure of this formula, one from Alexandria in space group I4/mmm, lies 20 meV per atom below the crystal."]}, "run_times": {"this_property": ["r²SCAN single point with electric field gradients, 2 runs (8 atoms): 10 s (11×11×11 k-mesh) and 11 s (9×9×9 k-mesh) on 4 vCPUs (AMD EPYC)."]}}